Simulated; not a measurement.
{"formula": "Y2IrPd", "space_group": "P4/mmm", "property": "plasma frequency and Fermi velocity", "method": {"name": "r²SCAN", "program": "The DFT code and BoltzTraP2 26.3.1", "known_error": "In our tests on 28 metals, its plasma frequencies missed the measured ones by 13% in the median and were mostly too high, most of all in the magnets Fe and FeSn, at 1.7 and 2.6 times the measured."}, "notes": ["BoltzTraP2 interpolated the bands from 560 irreducible k-points. The sums over the Fermi surface are at 300 K, without spin–orbit coupling. The plasma frequency is Drude's, unscreened. All electrons are taken to have one mean free path λ, which isn't calculated. Correlations that make electrons heavier are left out."], "structure": {"cell": {"a": 4.902, "c": 3.423}, "sites": [["Y", "2e", 0, 0.5, 0.5], ["Ir", "1a", 0, 0, 0], ["Pd", "1c", 0.5, 0.5, 0]], "relaxed_in": "r²SCAN", "starting_structure": "a calculated one from the Open Quantum Materials Database"}, "values": {"plasma_frequency_eV": 5.34, "rms_fermi_velocity_1e5_m_per_s": 7.32, "resistivity_times_mean_free_path_1e-16_ohm_m2": 13.1, "lowest_plasma_frequency_eV": 4.63, "highest_plasma_frequency_eV": 5.66, "resistivity_times_mean_free_path_along_best_axis_1e-16_ohm_m2": 11.8, "resistivity_times_mean_free_path_along_worst_axis_1e-16_ohm_m2": 16.6}, "ground_state": {"method": "r²SCAN", "program": "dft", "energy_above_hull_meV_per_atom": 21, "magnetic_order": "none"}, "notes_on_the_results": {"notes": ["The plasma frequency is 5.66 eV in the ab plane and 4.63 along c, with a root mean square of 5.34. On their own k-mesh, these sums have 0.42 states per eV and atom at the Fermi level.", "The resistivity times λ is 11.8 × 10⁻¹⁶ Ω m² in the ab plane and 16.6 along c, with a harmonic mean of 13.1.", "The remaining notes are on the crystal's structure and ground state.", "The crystal lies 21 meV per atom above another structure of this formula, one from the Materials Project in space group Fm-3m."]}, "run_times": {"this_property": ["r²SCAN single point with band energies, 5 runs (4 atoms, 512 k-points): from 15 s (bands at 100 k-points) to 26 s (bands at 250 k-points) on 4 vCPUs (Intel Xeon), summing to 1.7 min.", "BoltzTraP2, band interpolation and Boltzmann transport, 3 runs (4 atoms): from 15 s (5 bands, 100 irreducible k-points) to 16 s (6 bands, 250 irreducible k-points) on 4 vCPUs (AMD EPYC), summing to 46 s.", "Together these used 9.8 vCPU-minutes."]}}